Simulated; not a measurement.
{"formula": "HfMn2", "space_group": "R-3m", "property": "Bader charges", "method": {"name": "r²SCAN, with Bader's analysis of the density", "program": "our DFT code", "known_error": "In our tests on over 100 crystals, our DFT code's and VASP's mean charges of an element differed by 0.01 e in the median, and by about 0.3 e at most, in perchlorates, where our DFT code's match a calculation with all the electrons."}, "notes": ["A Bader charge is not an oxidation state: in a salt it's usually smaller, and in an alloy it also counts how the atoms share the space.", "Our own script averages the atoms' charges, and gives any maximum of the density on a bond between two like atoms of a non-metal or metalloid to those atoms.", "Electrons between the atoms, as in an electride, count as an atom's unless the density has a maximum there.", "The values leave out spin–orbit coupling.", "The remaining notes are on the crystal's structure and ground state.", "r²SCAN can give a metal moments that are too large, or that the real one lacks, and can choose the wrong order."], "structure": {"cell": {"a": 5.185, "c": 12.025}, "sites": [["Hf", "6c", 0, 0, 0.3744], ["Mn", "3a", 0, 0, 0], ["Mn", "9d", 0.5, 0, 0.5]], "relaxed_in": "r²SCAN", "starting_structure": "a calculated one from the Open Quantum Materials Database"}, "values": {"mean_charges_e": {"Hf": 1.18, "Mn": -0.59}, "mean_basin_volumes_Å3": {"Hf": 15.5, "Mn": 15.6}}, "ground_state": {"method": "r²SCAN", "program": "our DFT code", "energy_above_hull_meV_per_atom": 40, "magnetic_order": "ferrimagnetic"}, "notes_on_the_results": {"notes": ["The remaining notes are on the crystal's structure and ground state.", "The crystal's relaxation began in space group Fd-3m with 6 atoms in the primitive cell, and didn't keep that symmetry.", "The crystal lies 40 meV per atom above another structure of this formula, a measured one (COD 1523075) in space group P6_3/mmc."]}, "run_times": {"this_property": ["Our DFT code, r²SCAN single point with Bader charges (6 atoms, 1,024 k-points, spin-polarised): 78 s on 4 vCPUs (Intel Xeon)."]}}